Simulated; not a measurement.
{"material": "P4₂/n Zr₃Si(100) on Fm-3m Pd(100)", "family": "joints between two conductors", "design": {"substrate": "Pd", "film": "Zr3Si", "fit": 1}, "method": "One abrupt interface between two stoichiometric slabs in vacuum, at 0 K, with the film strained to the substrate. Indices are on the axes of each space group's standard setting. Each crystal was relaxed beforehand in r²SCAN+rVV10 in VASP. The learned potential PET-MAD ranked its faces and endings, and with D3 chose the arrangement, and but for magnetic metals and some other magnets set the film's thinning and inner displacements and each slab's far face, which DFT holds as they are. r²SCAN+rVV10 in our DFT code (PAW, 480 eV, dipole correction) relaxed up to 6 Å on each side of the interface, and the same atoms of each slab alone, for up to three pairs of endings. The values are those of the pair with the highest work of separation less the cost of its two cuts, which is the potential's less what the bare slabs gain in DFT.", "check_against_measurements": {"summary": "The works were compared with published values for 30 pairs. The 6 pairs of solid elements, whose values rest on estimated surface energies, were 0.27 J/m² off (root mean square), but the 24 of a metal on a carbide, nitride or boride, mostly measured as liquid drops and then raised by 28% (the median by which the solid metals' calculated surface energies exceed their liquids' measured surface tensions), were 1.3 J/m² too high on average, and their differences hardly beat predicting none (1.15 against 1.26 J/m²). The work functions of 41 faces, nearly all of elements, were 0.31 eV off, and 0.11 eV too low on average. Works between other compounds, and the distance, are unchecked. About a fifth of the library was added after this comparison: most of its magnets, ordered alloys and semimetals, every crystal of over 24 atoms, and those with Pr, Nd or a noble gas.", "properties": {"work of separation": {"bar": "missed, with an error in a change of 1.18 J/m², against a bar of 0.45 and 1.44 for predicting no change", "least_change_taken_as_resolved": "1.45 J/m²"}, "contact potential": {"bar": "missed, with an error in a change of 0.41 eV, against a bar of 0.30 and 0.82 for predicting no change", "least_change_taken_as_resolved": "0.45 eV"}}}, "warnings": ["Only those faces of Zr₃Si that have small cells were tried, so it may have one of lower energy.", "Nothing tests how far the two crystals would react in time, or whether this interface could be grown. Other faces, endings or oxygen contents can give very different values."], "caution": "Some of these results are doubtful; see the notes after them.", "substrate": {"formula": "Pd", "space_group": "Fm-3m", "lattice_lengths_A": [3.897, 3.897, 3.897], "face": "(100)", "cells_in_the_ending": 1, "outer_planes_before_relaxing": "Pd, Pd at 1.9 Å", "bare_work_function_eV": 5.18}, "film": {"formula": "Zr3Si", "space_group": "P4_2/n", "lattice_lengths_A": [11.0, 11.0, 5.432], "face": "(100)", "cells_in_the_ending": 1, "outer_planes_before_relaxing": "ZrSi, ZrSi at 0.8 Å, Zr₂ at 1.5 Å, Zr at 2.0 Å", "on_the_relaxed_bare_face": "each element's outermost atom lies at a depth of 0.0 Å for Si and 0.0 Å for Zr", "note": "The lattice lengths are the unstrained crystal's, and the bare levels the strained film's.", "bare_work_function_eV": 3.75}, "fit": "1 cell of Zr₃Si(100) on 8 of Pd(100), with [001] along [011], in 60.8 Å² and 96 atoms; the film is strained by +1.5% and +0.2% in the plane and −0.6% along its normal", "values": {"work_of_separation_J_per_m2": 4.93, "shortest_distance_across_A": 2.36, "contact_potential_eV": -1.44}, "standard_errors": {"work_of_separation_J_per_m2": 0.1, "contact_potential_eV": 0.14, "shortest_distance_across_A": 0.05}, "definitions": {"work_of_separation_J_per_m2": "The energy to part the interface into two relaxed slabs, with the film still strained.", "shortest_distance_across_A": "The shortest distance between an atom of the substrate and one of the film.", "contact_potential_eV": "The film's work function less the substrate's, on the bare faces that join.", "standard_errors": "Rough allowances for tied endings, a field in a slab, charge in r²SCAN's bands or a semimetal's gap on the k-mesh. They aren't statistical, and leave out the method's own error."}, "search": ["the learned potential PET-MAD, with D3's dispersion, relaxed 30 placings of 3 pairs of endings, and has a work of separation of 5.07 J/m² for this one", "Zr₃Si ends, before relaxing and in one cell of its face, in ZrSi, ZrSi at 0.8 Å, Zr₂ at 1.5 Å, Zr at 2.0 Å"], "other_endings": ["in the same DFT with Zr₃Si ending in Zr₂, Zr at 0.6 Å, ZrSi at 1.2 Å, Zr at 1.5 Å, which ranks 0.12 J/m² behind: contact potential −1.72 eV and work of separation 4.82 J/m², with a bare work function of 3.47 eV for Zr₃Si and Si–Pd nearest across (its joined cell's furthest atom, of Pd, moved 1.77 Å; less sure, for a rearranged joined cell)", "in the same DFT with Zr₃Si ending in ZrSi, Zr₂ at 0.7 Å, Zr at 1.2 Å, ZrSi at 1.8 Å, which ranks 0.18 J/m² behind: contact potential −1.60 eV and work of separation 4.73 J/m², with a bare work function of 3.58 eV for Zr₃Si and Si–Pd nearest across (its joined cell's furthest atom, of Pd, moved 0.89 Å)", "another pair of endings ties with the first, in this ranking or in the potential's alone, so its values could have come first"], "bonding": "shortest distance across 2.36 Å (Si–Pd, the film's atom first); contacts within 1.17 times their covalent radii and 0.7 Å of both atoms' shortest: Si–Pd 13.2 per nm² at 2.36–2.85 Å, Zr–Pd 28.0 per nm² at 2.59–3.16 Å", "structure": {"cell_A": [[5.512, 0.0, 0.0], [0.0, 11.023, 0.0], [0.0, 0.0, 40.32]], "symbols": "Pd Pd Pd Pd Pd Pd Pd Pd Pd Pd Pd Pd Pd Pd Pd Pd Pd Pd Pd Pd Pd Pd Pd Pd Pd Pd Pd Pd Pd Pd Pd Pd Pd Pd Pd Pd Pd Pd Pd Pd Pd Pd Pd Pd Pd Pd Pd Pd Zr Zr Zr Zr Si Zr Zr Si Zr Zr Zr Zr Si Zr Zr Si Zr Zr Zr Zr Si Zr Zr Si Zr Zr Zr Zr Si Zr Zr Si Zr Zr Zr Zr Si Zr Zr Si Zr Zr Zr Zr Si Zr Zr Si", "substrate_atoms": 48, "positions_from_the_learned_potential_A": [[1.38, 1.38, 6.96], [0.0, 0.0, 8.88], [1.38, 1.38, 10.81], [5.51, 10.99, 12.83], [1.44, 1.46, 14.68], [5.48, 0.51, 16.57], [1.38, 4.13, 6.96], [0.0, 2.76, 8.88], [1.38, 4.13, 10.81], [5.51, 2.71, 12.69], [1.38, 4.1, 14.52], [4.2, 3.02, 17.09], [1.38, 6.89, 6.96], [0.0, 5.51, 8.88], [1.38, 6.89, 10.81], [5.51, 5.54, 12.69], [1.38, 6.84, 14.62], [0.01, 5.3, 16.55], [1.38, 9.65, 6.96], [0.0, 8.27, 8.88], [1.38, 9.65, 10.81], [0.0, 8.32, 12.81], [1.4, 9.71, 14.94], [0.09, 7.93, 16.72], [4.14, 1.38, 6.96], [2.76, 0.0, 8.88], [4.14, 1.38, 10.81], [2.76, 10.98, 12.8], [4.06, 1.46, 14.68], [2.78, 0.84, 17.43], [4.14, 4.13, 6.96], [2.76, 2.76, 8.88], [4.14, 4.13, 10.81], [2.76, 2.73, 12.67], [4.13, 4.1, 14.56], [1.29, 2.99, 17.04], [4.14, 6.89, 6.96], [2.76, 5.51, 8.88], [4.14, 6.89, 10.81], [2.76, 5.54, 12.69], [4.14, 6.84, 14.67], [2.73, 5.26, 16.56], [4.14, 9.65, 6.96], [2.76, 8.27, 8.88], [4.14, 9.65, 10.81], [2.76, 8.32, 12.82], [4.14, 9.68, 14.96], [2.74, 7.94, 16.7], [2.23, 8.73, 33.36], [5.29, 7.03, 33.13], [1.35, 2.11, 32.78], [5.26, 10.27, 32.48], [4.17, 1.88, 32.28], [2.51, 5.8, 32.12], [5.35, 4.27, 31.38], [3.76, 8.27, 31.22], [2.57, 10.92, 31.08], [1.05, 8.14, 30.51], [2.67, 3.2, 30.18], [0.04, 1.13, 29.96], [1.39, 5.56, 29.47], [4.09, 6.29, 29.32], [4.09, 9.38, 28.69], [1.41, 10.1, 28.54], [5.51, 3.52, 28.1], [2.75, 1.41, 27.81], [1.03, 7.52, 27.49], [2.62, 4.7, 27.04], [3.73, 7.39, 26.76], [5.37, 0.35, 26.65], [2.5, 9.81, 25.89], [4.15, 2.78, 25.78], [5.25, 5.46, 25.51], [1.33, 2.64, 25.05], [5.13, 8.75, 24.72], [2.37, 6.65, 24.44], [0.97, 0.06, 24.0], [3.78, 0.8, 23.84], [3.78, 3.85, 23.24], [0.97, 4.6, 23.08], [2.37, 9.03, 22.66], [5.15, 6.9, 22.37], [1.31, 2.04, 22.01], [5.29, 10.28, 21.54], [4.11, 1.87, 21.3], [2.51, 5.83, 21.15], [5.37, 4.31, 20.44], [3.81, 8.32, 20.42], [2.54, 10.91, 20.15], [1.17, 8.13, 19.52], [2.71, 3.2, 19.26], [0.01, 1.38, 19.02], [1.36, 5.57, 18.53], [4.07, 6.39, 18.53], [4.22, 9.65, 18.05], [1.46, 9.89, 17.4]], "relaxed_positions_A": [[1.38, 1.38, 6.96], [0.0, 0.0, 8.88], [1.38, 1.38, 10.81], [5.51, 11.01, 12.83], [1.44, 1.47, 14.72], [5.46, 0.52, 16.63], [1.38, 4.13, 6.96], [0.0, 2.76, 8.88], [1.38, 4.13, 10.81], [5.51, 2.71, 12.7], [1.38, 4.09, 14.55], [4.2, 3.04, 17.18], [1.38, 6.89, 6.96], [0.0, 5.51, 8.88], [1.38, 6.89, 10.81], [5.51, 5.53, 12.7], [1.38, 6.86, 14.63], [0.01, 5.33, 16.54], [1.38, 9.65, 6.96], [0.0, 8.27, 8.88], [1.38, 9.65, 10.81], [0.0, 8.33, 12.8], [1.41, 9.73, 14.95], [0.07, 7.97, 16.73], [4.14, 1.38, 6.96], [2.76, 0.0, 8.88], [4.14, 1.38, 10.81], [2.76, 11.0, 12.81], [4.07, 1.47, 14.71], [2.74, 0.84, 17.44], [4.14, 4.13, 6.96], [2.76, 2.76, 8.88], [4.14, 4.13, 10.81], [2.76, 2.73, 12.68], [4.13, 4.1, 14.59], [1.29, 3.06, 17.13], [4.14, 6.89, 6.96], [2.76, 5.51, 8.88], [4.14, 6.89, 10.81], [2.77, 5.54, 12.69], [4.14, 6.86, 14.66], [2.74, 5.29, 16.56], [4.14, 9.65, 6.96], [2.76, 8.27, 8.88], [4.14, 9.65, 10.81], [2.76, 8.33, 12.81], [4.14, 9.69, 14.95], [2.74, 7.97, 16.73], [2.24, 8.72, 33.43], [5.3, 7.02, 33.2], [1.37, 2.1, 32.85], [5.28, 10.26, 32.55], [4.19, 1.87, 32.34], [2.52, 5.79, 32.19], [5.37, 4.26, 31.45], [3.77, 8.26, 31.29], [2.58, 10.91, 31.14], [1.07, 8.13, 30.57], [2.69, 3.19, 30.25], [0.05, 1.12, 30.02], [1.41, 5.55, 29.54], [4.11, 6.28, 29.39], [4.11, 9.37, 28.75], [1.42, 10.09, 28.61], [5.52, 3.5, 28.17], [2.76, 1.4, 27.88], [1.05, 7.51, 27.56], [2.64, 4.69, 27.11], [3.75, 7.38, 26.83], [5.39, 0.34, 26.71], [2.52, 9.8, 25.96], [4.16, 2.77, 25.85], [5.27, 5.45, 25.58], [1.35, 2.63, 25.12], [5.15, 8.74, 24.79], [2.39, 6.64, 24.51], [0.98, 0.05, 24.07], [3.79, 0.79, 23.91], [3.8, 3.84, 23.3], [0.99, 4.58, 23.14], [2.4, 9.03, 22.74], [5.1, 6.88, 22.45], [1.32, 2.03, 22.07], [5.29, 10.23, 21.63], [4.12, 1.83, 21.38], [2.51, 5.8, 21.19], [5.35, 4.29, 20.48], [3.8, 8.29, 20.47], [2.53, 10.88, 20.23], [1.13, 8.11, 19.59], [2.71, 3.13, 19.35], [0.05, 1.33, 19.1], [1.37, 5.53, 18.56], [4.09, 6.37, 18.54], [4.19, 9.66, 18.11], [1.44, 9.89, 17.46]], "largest_force_eV_per_A": 0.025}, "notes_on_the_results": {"warnings": ["The joined cell has rearranged, moving an atom of Pd in Pd by 1.6 Å, and another search could end elsewhere."]}, "run_times": ["structure search with the learned potential PET-MAD and D3 (96 atoms): 172 s on 16 vCPUs (Intel Xeon).", "r²SCAN+rVV10 relaxation of a slab in our DFT code, 7 runs (48 to 96 atoms): 29 to 536 s each on 16 vCPUs (AMD EPYC).", "r²SCAN+rVV10 single point of a slab in our DFT code, 7 runs (48 to 96 atoms): 28 to 475 s each on 16 vCPUs (AMD EPYC, Intel Xeon)."]}